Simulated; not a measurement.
{"formula": "Zr2RhAl", "space_group": "Amm2", "property": "relaxed structure and formation energy", "method": {"name": "r²SCAN", "program": "dft", "known_error": "On alloys and other crystals with few anions or none in our tests, it missed measured formation enthalpies by 0.05 eV per atom and volumes by 1.5% on average. Its competing phases and elements may have used any of our builds. Put on one zero, their energies agreed within 0.13 meV per atom in nine of ten, but about one magnetic run in fifty ended in another state."}, "notes": ["A learned potential took the relaxation's first steps, and DFT finished it. No distortion of lower symmetry was looked for, except any that an order of spins or orbitals brings, so the crystal may be unstable against one.", "The hull is built from a list of measured and predicted phases of these elements, in the same method. Most of those were relaxed by a learned potential and then loosely by DFT, which in a few left the potential's cell as it was.", "In our tests the cohesive energies of 22 transition metals missed by 0.4 eV per atom on average, and a compound carries its elements' errors in proportion.", "The states at the Fermi level are averaged over about 0.1 eV.", "A label such as Zr1 counts that element's sites, in the structure's order.", "The formation energy is relative to ω-Zr (lower in r²SCAN than its usual form), fcc Rh and fcc Al.", "Our list of phases has no other structure of this formula, so none was compared."], "values": {"formation_energy_eV_per_atom": -0.628, "energy_above_hull_meV_per_atom": 94, "cohesive_energy_eV_per_atom": 5.73, "band_gap_eV": 0.0, "states_at_fermi_level_per_eV_per_atom": 0.7, "unenhanced_sommerfeld_coefficient_mJ_per_K2_per_mol_of_atoms": 1.65, "density_g_per_cm3": 6.84, "volume_Å3_per_atom": 18.96, "magnetic_order": "none", "dimensions_of_bonding": 3, "is_polar": true, "nearest_neighbours_Å": {"Rh–Al": 2.69, "Zr–Rh": 2.76}, "neighbours": {"Zr1": "3 Rh (1 at 2.76 and 2 at 3.00 Å), 4 Al at 2.84 Å and 6 Zr (2 at 3.43 and 4 at 3.44 Å)", "Zr2": "4 Rh at 2.80 Å, 3 Al (2 at 2.88 and 1 at 2.92 Å) and 6 Zr (2 at 3.43 and 4 at 3.44 Å)", "Rh": "2 Al at 2.69 Å and 7 Zr (1 at 2.76, 4 at 2.80 and 2 at 3.00 Å)", "Al": "2 Rh at 2.69 Å and 7 Zr (4 at 2.84, 2 at 2.88 and 1 at 2.92 Å)"}, "shortest_distances_of_other_pairs_Å": {"Rh–Rh": 3.43, "Al–Al": 3.43}, "lowest_mixture_of_other_formulas": [{"formula": "Zr4Al3", "space_group": "P6/mmm", "share_of_atoms": 0.438, "formation_energy_eV_per_atom": -0.512, "structure_is_from": "the Materials Project"}, {"formula": "ZrRh", "space_group": "Pnma", "share_of_atoms": 0.375, "formation_energy_eV_per_atom": -0.871, "structure_is_from": "the Materials Project"}, {"formula": "ZrRhAl", "space_group": "P-62m", "share_of_atoms": 0.188, "formation_energy_eV_per_atom": -0.918, "structure_is_by_analogy": true}], "energy_above_that_mixture_meV_per_atom": 94}, "structure": {"cell": {"a": 4.231, "b": 3.427, "c": 10.459}, "sites": [["Zr", "2a", 0, 0, 0], ["Zr", "2b", 0.5, 0, 0.2983], ["Rh", "2a", 0, 0, 0.7357], ["Al", "2b", 0.5, 0, 0.5776]], "relaxed_in": "r²SCAN", "before_relaxation": {"source": "a calculated one from the Alexandria database", "space_group": "Amm2", "cell": {"a": 4.245, "b": 3.448, "c": 10.48}, "sites": [["Zr", "2a", 0, 0, 0], ["Zr", "2b", 0.5, 0, 0.2992], ["Rh", "2a", 0, 0, 0.7344], ["Al", "2b", 0.5, 0, 0.5775]]}}, "notes_on_the_results": {"notes": ["No lower state came from starting with parallel or opposed spins."]}, "run_times": {"relaxation_and_ground_state": ["The learned potential PET-MAD, first guess at the structure, which DFT may not use (4 atoms): 13 s on 4 vCPUs (Intel Xeon).", "r²SCAN single point, 10 runs: from 9 s (4 atoms, 420 k-points, light settings) to 27 s (8 atoms, 210 k-points, spin-polarised, light settings) on 4 vCPUs, summing to 2.3 min.", "r²SCAN single point, 2 runs (8 atoms, spin-polarised, light settings): 7 s (270 k-points) and 10 s (200 k-points) on 16 vCPUs (AMD EPYC).", "r²SCAN relaxation (4 atoms, 480 k-points, 6 steps): 21 s on 4 vCPUs (Intel Xeon).", "r²SCAN relaxation (4 atoms, 3,000 k-points, 6 steps): 18 s on 16 vCPUs (AMD EPYC).", "r²SCAN single point with band energies (4 atoms, 576 k-points, bands at 490 k-points): 25 s on 4 vCPUs (AMD EPYC).", "Together these used 22 vCPU-minutes."]}}